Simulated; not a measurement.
{"formula": "ZnCo2O4", "space_group": "Fd-3m", "property": "band gap", "method": {"name": "HSE06, without phonons or spin–orbit coupling, but for the values that name the coupling", "program": "dft", "known_error": "In our tests on eight compounds of Cr, Fe, Co or Ni without moments, HSE06's gap was always wider than the measured one, by 0.5 to 2.3 eV, about as much as it lay above plain r²SCAN's."}, "notes": ["If this gap lies between the filled and the empty d levels of Co, HSE06 may overstate it, since in pyrite it sets such levels over 1 eV farther apart than GW does (Zhang and Jiang, 2021, Front. Chem. 9, 747972).", "HSE06's band edges were sought on its k-mesh, at points where the ground state's bands lie at or near their edges, and where its own levels pointed to a narrower gap. So a place that symmetry doesn't fix is usually taken from those bands, and is only rough.", "Coordinates of k are in the reciprocal axes of the conventional cell."], "structure": {"origin_choice": 2, "cell": {"a": 8.068}, "sites": [["Zn", "8a", 0.125, 0.125, 0.125], ["Co", "16d", 0.5, 0.5, 0.5], ["O", "32e", 0.2638, 0.2638, 0.2638]], "relaxed_in": "r²SCAN+U (U = 2.3 eV on Co)", "starting_structure": "a guess, made by putting other elements into another crystal's structure, and relaxing or resizing it with learned potentials"}, "values": {"band_gap_eV": 3.95, "gap_type": "indirect", "valence_top_at": "near k = (0.72, 0.68, 0)", "conduction_bottom_at": "near k = (0.92, 0, 0)", "least_direct_gap_eV": 4.03, "least_direct_gap_at": "near k = (0.92, 0, 0)", "band_gap_with_spin_orbit_eV": 3.95}, "measured": ["Measured on Zn(CoO2)2 (Fd-3m): band gap 1.3 eV (film, x-ray photoemission and absorption with optical spectroscopy).", "Measured on ZnCo2O4 (Fd-3m): optical gap 2.26 eV (film, optical transmission)."], "ground_state": {"method": "r²SCAN+U", "program": "dft", "energy_above_hull_meV_per_atom": 0, "band_gap_eV": 2.62, "magnetic_order": "none"}, "notes_on_the_results": {"notes": ["Spin–orbit coupling doesn't change the gap in r²SCAN on this structure, and so is taken not to change HSE06's.", "The remaining notes are on the crystal's structure and ground state.", "The crystal's relaxation began in space group I4_1/amd with 14 atoms in the primitive cell, and ended within 0.03 Å of the higher symmetry of space group Fd-3m."]}, "run_times": {"this_property": ["HSE06 single point with band energies (14 atoms, 75 k-points, bands at 7 k-points): 19 s on 16 vCPUs (AMD EPYC).", "r²SCAN single point, 2 runs (14 atoms): 7 s (75 k-points) and 12 s (7×7×7 k-mesh) on 4 vCPUs (AMD EPYC).", "r²SCAN single point with band energies, 3 runs (14 atoms, 75 k-points): from 8 s (bands at 23 k-points) to 10 s (bands at 40 k-points) on 4 vCPUs (AMD EPYC), summing to 28 s.", "r²SCAN+SOC single point with band energies (14 atoms, 75 k-points, with a search for the band edges over many further k-points): 14 s on 16 vCPUs (AMD EPYC).", "Together these used 12 vCPU-minutes.", "Of these, the runs added for a hybrid functional (methods run: HSE06) used 5.1 vCPU-minutes.", "Of these, the runs added for a study of the band edges with spin–orbit coupling (methods run: r²SCAN, r²SCAN+SOC) used 6.9 vCPU-minutes.", "A calculation may also rest on runs that weren't added for it."]}}